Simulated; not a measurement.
{"material": "amorphous Ge₆Sb₆Te₈₈", "nominal_atomic_percent": {"Ge": 6.0, "Sb": 6.0, "Te": 88.0}, "how_its_cells_were_made": "A learned potential (a NEP) cooled 6 melts of about 100 atoms (starting temperature 1200 K) at 0.7 K/ps, under 0.3 GPa, and another, PET-MAD, annealed them. VASP, in r²SCAN+rVV10 without spin, then relaxed each glass's atoms and volume at 0 K. The melts were cooled under a load, which was chosen to bring six trial glasses near their measured densities. So fast a quench leaves more disorder than a real glass has, and the composition may really crystallise or unmix.", "cells": 6, "density": {"method": "The volume that VASP's r²SCAN+rVV10 gave after the learned potential's quench.", "known_error": "It was about 4% under the measured density in 32 chalcogenide glasses and films.", "g_per_cm3": 5.74}, "thermal_conductivity": {"method": "Calculated by the harmonic theory of Allen and Feldman, in r²SCAN+rVV10 without spin, by our plane-wave PAW DFT code. That relaxed each cell's atoms again at its volume, to 0.003 eV/Å, and found its force constants by perturbation theory, at 300 eV and Γ. They were interpolated to 4×4×4 wavevectors, with the long-ranged forces of the Born charges. Those forces are left out in cells 1, 3, 4, 5 and 6, where the filled and empty levels at that k-point, which may be a defect's, lie within 0.5 eV, and the levels there are smeared by 0.05 eV. A mode's diffusivity sums its couplings to the others by the heat flux, and we gave that sum's delta function a Gaussian's standard deviation of 0.25 to 0.26 meV, which is four spacings of the lower half of the modes. The modes have Bose–Einstein statistics, and the structure is frozen at every temperature. Anharmonicity, the long free paths of sound waves, any electrons' heat and a film's interfaces are left out.", "known_error": "It usually reads low, and it failed its check on changes. For about 35 chalcogenide glasses and films at room temperature, it gave a median of about 0.75 of the measured value, and 0.6 to 1.15 for eight in ten. Most bulk selenides read about 0.7, as did Ge₂Sb₂Te₅, the best-measured film, while one laboratory's films and two Te-rich glasses mostly read high. It followed the changes among bulk Ge–Ga–Se glasses, but among like tellurides it did worse than assuming none. Other temperatures are unchecked, and many such glasses soften or crystallise below 600 K.", "numerical_tests": "In tests on about ten chalcogenide cells, another k-point moved the value at 300 K by up to 4%, and the recommended 500 eV by about 1% at most. Leaving out the Born charges' forces lowered it by 2 to 6%. VASP's force constants, with our own sum, gave 7% more in one cell. Twice the atoms moved GeSe₂'s by −1 ± 3%.", "cautions": ["Some of these results are doubtful; see the notes after them."], "at_300_k_w_per_m_k": 0.141, "its_standard_error_over_the_cells": 0.004, "by_cell_at_300_k_w_per_m_k": {"1": 0.158, "2": 0.132, "3": 0.132, "4": 0.14, "5": 0.145, "6": 0.141}, "thermal_diffusivity_at_300_k_mm2_per_s": 0.125, "by_temperature_w_per_m_k": {"100 K": 0.134, "150 K": 0.138, "200 K": 0.14, "250 K": 0.141, "300 K": 0.141, "400 K": 0.142, "500 K": 0.142, "600 K": 0.142}, "notes_on_the_results": {"cautions": ["In cells 1 and 4, some interpolated modes away from Γ are imaginary, and are left out."]}}, "minimum_thermal_conductivity": {"method": "Cahill and Pohl's formula, for comparison, with the speeds of sound from Voigt's averages of VASP's r²SCAN+rVV10 elastic constants. For those a learned potential proposed how the ions follow a strain.", "known_error": "It reads high. For about 35 chalcogenides, the value at 300 K was a median 1.3 times the measured one, and 1.1 to 2.1 for eight in ten. Such cells' Young's moduli average about 14% under the measured ones, so the speeds are probably a little low.", "longitudinal_and_transverse_speeds_km_per_s": [2.2, 1.15], "at_300_k_w_per_m_k": 0.23, "at_high_temperature_w_per_m_k": 0.23}, "thermodynamics": {"method": "Our harmonic sums over the same r²SCAN+rVV10 modes of our DFT code, at constant volume.", "known_error": "They weren't checked against measurements. They leave out anharmonicity, expansion, the glass transition and the configurational entropy.", "heat_capacity_j_per_g_k": {"100 K": 0.171, "150 K": 0.186, "200 K": 0.192, "250 K": 0.195, "300 K": 0.197, "400 K": 0.199, "500 K": 0.2, "600 K": 0.2}, "vibrational_entropy_at_300_k_j_per_k_and_mole_of_atoms": 51.2, "zero_point_energy_mev_per_atom": 16.7}, "vibrations": {"method": "Our sums over the same harmonic r²SCAN+rVV10 modes and Allen–Feldman diffusivities of our DFT code, with the cells pooled. A participation ratio is 1 where all atoms share a mode's energy equally.", "known_error": "They weren't checked against measurements. In four cells of various glasses, VASP's wavenumbers agreed within about 5 cm⁻¹ (root mean square). So small a cell describes the lowest band poorly, and overstates a localised mode's participation ratio.", "columns": ["per cent of the modes", "their mean diffusivity in mm²/s", "per cent of the conductivity at 300 K", "their mean participation ratio at Γ", "per cent of the infrared intensity at Γ, by the Born charges of cell 2"], "by_wavenumber_per_cm": {"0 to 20": [4.3, 0.456, 15.9, 0.44, 3.1], "20 to 40": [14.1, 0.252, 29.1, 0.49, 6.9], "40 to 60": [17.3, 0.172, 24.2, 0.49, 12.8], "60 to 80": [16.6, 0.12, 16.1, 0.43, 13.8], "80 to 100": [10.3, 0.07, 5.8, 0.27, 13.5], "100 to 120": [7.4, 0.049, 2.9, 0.18, 12.9], "120 to 140": [8.6, 0.044, 3.0, 0.21, 15.6], "140 to 160": [9.9, 0.031, 2.4, 0.17, 12.8], "160 to 180": [6.2, 0.013, 0.6, 0.1, 3.0], "180 to 200": [1.6, 0.002, 0.0, 0.03, 2.1], "200 to 220": [2.0, 0.001, 0.0, 0.03, 2.1], "220 to 240": [1.6, 0.002, 0.0, 0.03, 1.4], "240 to 260": [0.1, 0.0, 0.0, 0.02, 0.0]}}, "run_times": ["r²SCAN+rVV10 relaxation, perturbation theory and Allen–Feldman sums in our DFT code, 5 runs (100 atoms): 3,150 to 4,494 s each on 16 vCPUs (AMD EPYC).", "r²SCAN+rVV10 relaxation, perturbation theory with a field and Allen–Feldman sums in our DFT code (100 atoms): 3,497 s on 16 vCPUs (AMD EPYC)."]}